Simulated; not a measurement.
{"formula": "Ba2YbNbO6", "space_group": "Fm-3m", "property": "magnetic ordering temperature, exchange couplings and magnons", "method": {"name": "r²SCAN fit to collinear orders' energies, with a classical Monte Carlo", "program": "The DFT code and UppASD 6.0.2", "known_error": "Our tests had too few crystals with such spins to give its error."}, "notes": ["These values belong to the calculated collinear order, which may well not be the real one, and another order would have others.", "The couplings are from the energies of collinear orders, with the relaxed crystal held. 10 runs were made, in cells of up to 40 atoms. The k-meshes have 32 to 64 points. The order's distortion, which is averaged out of the structure, is left out of these runs too. It lowers the calculated order, so the model can understate that order's stability and its ordering temperature.", "The Curie–Weiss temperature is much rougher than an ordering temperature, and can have the wrong sign where couplings compete.", "With the same couplings, quantum spins S would have mean-field and Curie–Weiss temperatures (S + 1)/S times as large as these classical ones.", "The remaining notes are on the crystal's structure and ground state.", "r²SCAN binds trivalent Yb too weakly, by about 0.6 eV for each Yb atom beyond its usual error, and divalent YbCl₂ by 0.4, in our tests against measurement. It also puts Yb's filled 4f levels too high, which narrows the gap of a compound of divalent Yb or closes it.", "Beside the open 4f shell of trivalent Ce, Eu or Yb, the gap in r²SCAN usually opens at the 4f levels, and was 4 to 8 times too narrow in our tests on five oxides.", "With spin–orbit coupling a gap in r²SCAN is usually too narrow, so it needn't be nearer the real one than the gap without.", "r²SCAN can choose the wrong magnetic order, or give one to a crystal that really has none."], "caution": "Some of these results are doubtful; see the notes after them.", "values": {"curie_temperature_K": null}, "structure": {"cell": {"a": 8.4}, "sites": [["Ba", "8c", 0.25, 0.25, 0.25], ["Yb", "4a", 0, 0, 0], ["Nb", "4b", 0.5, 0.5, 0.5], ["O", "24e", 0.2624, 0, 0]], "relaxed_in": "r²SCAN", "starting_structure": "a calculated one from the Materials Project"}, "ground_state": {"method": "r²SCAN", "program": "dft", "energy_above_hull_meV_per_atom": 0, "magnetic_order": "ferromagnetic", "kind_of_order_is_decided_in_this_method": false}, "notes_on_the_results": {"notes": ["The fit is too poor for any of the figures below to be given as a value. Such a misfit comes from couplings of more than two spins, from orbitals that are filled differently in different orders, or from longer couplings than could be fitted.", "They are fitted to E = −Σ J e·e over pairs of unit vectors, so a positive J favours parallel spins. There are 2 couplings, out to 8.4 Å, which take in those of longer bonds. Of the couplings, 1 is too small to tell from none, and taken as none. The fit misses the energies by 98 meV per spin, where those energies span 290 meV per spin. The spins are Yb 1.0 μB, by the orders' net moments. Spin–orbit coupling is left out, and the functional describes the f moments of Yb badly, so what follows may be far from the truth.", "The chief couplings in meV, each with the first atom's number of such neighbours: Yb–Yb +19.3 (6 at 8.40 Å).", "All of one atom's couplings add up to: Yb +116 meV.", "In the model this order is stable against every small turn, so no spiral, canting or other order lies lower.", "In a classical Monte Carlo (UppASD) it orders at 329 K, against 448 K in mean field. The order's stiffness depends on distant couplings, which stand in for all longer ones, so the Monte Carlo's figure is rough. The Curie–Weiss temperature is +448 K.", "Magnons, by UppASD's linear spin-wave theory without anisotropy: their band is 464 meV wide, and the stiffness D of ħω = Dq² is 2720 meV Å². That is an exchange stiffness A of 7.4 pJ/m. But the long waves depend too much on distant couplings for that to be given as a value.", "The remaining notes are on the crystal's structure and ground state.", "A distortion to a lower symmetry strains the crystal by up to 0.2%, which is averaged out in the structure that is given."]}, "run_times": {"this_property": ["r²SCAN single point, 4 runs (20 atoms, 64 k-points, spin-polarised): 50 s to 2.0 min each on 4 vCPUs (AMD EPYC), summing to 5.4 min.", "r²SCAN single point, 6 runs (40 atoms, spin-polarised): from 46 s (32 k-points) to 3.5 min (36 k-points) on 16 vCPUs (AMD EPYC), summing to 11 min.", "UppASD, classical Heisenberg Monte Carlo temperature scan with the model's ground state and spin waves (1 spin and 3 couplings per cell, supercells of some thousands of spins): 15 s on 16 vCPUs (Intel Xeon).", "Together these used 3.5 vCPU-hours."]}}